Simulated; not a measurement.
{"formula": "FeInO3", "space_group": "R-3", "property": "effective masses", "method": {"name": "r²SCAN+U without spin–orbit coupling or phonons, as the bare bands' conductivity masses, averaged over each edge's carriers at 300 K", "program": "The DFT code and BoltzTraP2 26.3.1"}, "notes": ["A carrier's mass is the harmonic mean over directions.", "The distance to the next band is the least at one k-point, among the states within 0.1 eV of the edge.", "Spin–orbit coupling on its heavy atoms can change the masses markedly.", "The moments are held in their order, which a real crystal may have lost at 300 K. Another order, even of nearly the same energy, can halve or double a heavy mass.", "Values are capped at 50 mₑ. A heavier mass is only rough, and the interpolation's noise can make it far too light.", "These masses can depend strongly on the U, and with the same U two codes differed by a quarter in one of our tests. Real carriers in such a crystal may hop as small polarons, which are left out.", "The remaining notes are on the crystal's structure and ground state.", "In our tests on oxides, the gap in r²SCAN with a U missed measured ones by 0.5 eV on average, and was about as often too wide as too narrow.", "r²SCAN+U can choose the wrong magnetic order, or give one to a crystal that really has none."], "caution": "Some of these results are doubtful; see the notes after them.", "values": {"electron_mass_mₑ": 4.8, "electron_masses_by_direction_mₑ": {"in the ab plane": 3.2, "along c": "over 50"}, "electron_density_of_states_mass_mₑ": 12, "effective_density_of_conduction_states_at_300_K_per_cm3": 1e+21, "distance_to_the_next_conduction_band_of_its_spin_eV": 0.06, "hole_mass_mₑ": 4.6, "hole_masses_by_direction_mₑ": {"in the ab plane": 3.1, "along c": "over 50"}, "hole_density_of_states_mass_mₑ": 13, "effective_density_of_valence_states_at_300_K_per_cm3": 1.2e+21, "distance_to_the_next_valence_band_of_its_spin_eV": 0.0}, "structure": {"cell": {"a": 5.288, "c": 14.219}, "sites": [["Fe", "6c", 0, 0, 0.1476], ["In", "6c", 0, 0, 0.3599], ["O", "18f", 0.019, 0.309, 0.7535]], "relaxed_in": "r²SCAN+U (U = 2.5 eV on Fe)", "starting_structure": "a calculated one from the Alexandria database"}, "ground_state": {"method": "r²SCAN+U", "program": "dft", "energy_above_hull_meV_per_atom": 54, "magnetic_order": "antiferromagnetic"}, "notes_on_the_results": {"notes": ["Electrons: 3.23 mₑ in the ab plane and 160 along c, with a harmonic mean of 4.79. Their density-of-states mass, with all bands and valleys, is 11.9 mₑ. At the edge's own wavevector, the next band of its spin lies 0.20 eV higher. Among the states within 0.1 eV of the edge, that vertical distance falls to about 0.06 eV.", "Holes: 3.13 mₑ in the ab plane and 150 along c, with a harmonic mean of 4.65. Their density-of-states mass, with all bands and valleys, is 12.8 mₑ. Two bands of one spin meet at the edge, to within 5 meV.", "The magnetic cell is twice as large as the crystal's primitive cell. That folds the bands, so the next band can be the same one, brought from another wavevector.", "The remaining notes are on the crystal's structure and ground state.", "Another structure of this formula, a measured one (COD 2009424) in space group P6_3/mmc, lies 42 meV per atom below the crystal."], "on_the_method": {"known_error": "We have no test on magnets or on bands as narrow as its electrons' and holes', whose masses depend strongly on the functional and the U, and whose real carriers often hop as small polarons."}}, "run_times": {"this_property": ["r²SCAN+U single point with band energies, 5 runs (20 atoms, 196 k-points, spin-polarised): from 12 s (bands at 46 k-points) to 58 s (bands at 320 k-points) on 16 vCPUs (AMD EPYC), summing to 3.3 min.", "BoltzTraP2, band interpolation and Boltzmann transport (20 atoms, 18 bands, 513 irreducible k-points): 13 s on 4 vCPUs (AMD EPYC).", "Together these used 53 vCPU-minutes."]}}